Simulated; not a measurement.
{"formula": "Zn2WO4", "space_group": "C2/c", "property": "electric field gradients and quadrupole couplings", "method": {"name": "r²SCAN+U (U = 3 eV on W)", "program": "dft", "known_error": "In our tests on 74 crystals, none a known magnet or with a U, 83 quadrupole couplings lay typically 10% from the measured ones, but small ones can be far off, and in four salts with nearly degenerate d orbitals Fe's Mössbauer splittings were mostly 1.6 to 3 times too large."}, "notes": ["The gradients are for atoms at rest. Vzz is the tensor's principal value of largest size. A coupling is the size of eQVzz/h, for the isotope's tabulated quadrupole moment Q (Stone, IAEA, INDC(NDS)-0833, 2021). A site's number counts its element's sites in the structure's order.", "Spin–orbit coupling is left out, which can move the gradients at and beside W. In our tests it moved some heavy elements' by next to nothing, and Bi's in Bi₂Se₃ by over half.", "We haven't compared a gradient at W with measurement, so the known error doesn't cover it.", "The remaining notes are on the crystal's structure and ground state.", "In our tests on oxides, the gap in r²SCAN with a U missed measured ones by 0.5 eV on average, and was about as often too wide as too narrow."], "caution": "Some of these results are doubtful; see the notes after them.", "structure": {"cell": {"a": 7.931, "b": 10.896, "c": 4.792, "beta": 115.26}, "sites": [["Zn", "8f", 0.1431, 0.1197, 0.4663], ["W", "4e", 0, 0.6028, 0.25], ["O", "8f", 0.1516, 0.4501, 0.1587], ["O", "8f", 0.1515, 0.2948, 0.6766]], "relaxed_in": "r²SCAN+U (U = 3 eV on W)", "starting_structure": "a calculated one from the Open Quantum Materials Database"}, "values": {"sites": {"Zn": {"Vzz_1e21_V_per_m2": -10.6, "asymmetry": 0.3, "Vzz_axis": "at 25° to its shortest bond (to O)", "isotope": "67Zn", "quadrupole_coupling_size_MHz": 31.2, "highest_NQR_line_MHz": 9.18}, "W": {"Vzz_1e21_V_per_m2": 17.5, "asymmetry": 0.93}, "O1": {"Vzz_1e21_V_per_m2": -4.71, "asymmetry": 0.85, "isotope": "17O", "quadrupole_coupling_size_MHz": 2.92, "highest_NQR_line_MHz": 0.791}, "O2": {"Vzz_1e21_V_per_m2": -1.67, "asymmetry": 0.98, "isotope": "17O", "quadrupole_coupling_size_MHz": 1.04, "highest_NQR_line_MHz": 0.275}}}, "ground_state": {"method": "r²SCAN+U", "program": "dft", "energy_above_hull_meV_per_atom": 133, "magnetic_order": "none"}, "notes_on_the_results": {"notes": ["Where the asymmetry is near 1, Vzz's sign and axis say little.", "The remaining notes are on the crystal's structure and ground state.", "The lowest calculated mixture of competing phases rests on the fitted energy of W, with which that metal's compounds are usually off by 0.1 eV for each of its atoms, and seldom by over 0.3. Alloys and other metal-rich compounds of W are left out in r²SCAN+U, and one of them might lower the mixture."]}, "run_times": {"this_property": ["r²SCAN+U single point with electric field gradients (14 atoms, 200 k-points): 13 s on 4 vCPUs (AMD EPYC)."]}}